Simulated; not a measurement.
{"formula": "Ni12ZnSn3", "space_group": "P4/mmm", "property": "plasma frequency and Fermi velocity", "method": {"name": "r²SCAN", "program": "The DFT code and BoltzTraP2 26.3.1", "known_error": "In our tests on 28 metals, its plasma frequencies missed the measured ones by 13% in the median and were mostly too high, most of all in the magnets Fe and FeSn, at 1.7 and 2.6 times the measured."}, "notes": ["BoltzTraP2 interpolated the bands from 275 irreducible k-points. The sums over the Fermi surface are at 300 K, without spin–orbit coupling. The plasma frequency is Drude's, unscreened. All electrons are taken to have one mean free path λ, which isn't calculated. Correlations that make electrons heavier are left out.", "These are the figures of the magnetic order that is given, and can change much with that order.", "The remaining notes are on the crystal's structure and ground state.", "r²SCAN can give a metal moments that are too large, or that the real one lacks, and can choose the wrong order."], "caution": "The crystal's structure or ground state is in some doubt; see the notes after the results.", "values": {"plasma_frequency_eV": 2.66, "rms_fermi_velocity_1e5_m_per_s": 2.21, "resistivity_times_mean_free_path_1e-16_ohm_m2": 19.2, "lowest_plasma_frequency_eV": 2.3, "highest_plasma_frequency_eV": 2.82, "resistivity_times_mean_free_path_along_best_axis_1e-16_ohm_m2": 17.1, "resistivity_times_mean_free_path_along_worst_axis_1e-16_ohm_m2": 25.1, "spin_polarisation_of_current_percent": 23}, "structure": {"cell": {"a": 3.668, "c": 14.48}, "sites": [["Ni", "1a", 0, 0, 0], ["Ni", "1b", 0, 0, 0.5], ["Ni", "2g", 0, 0, 0.2455], ["Ni", "4i", 0, 0.5, 0.1149], ["Ni", "4i", 0, 0.5, 0.3716], ["Zn", "1c", 0.5, 0.5, 0], ["Sn", "1d", 0.5, 0.5, 0.5], ["Sn", "2h", 0.5, 0.5, 0.2423]], "relaxed_in": "r²SCAN", "starting_structure": "a calculated one, made by putting other elements into a structure from the Materials Project or the Crystallography Open Database and relaxing it with the learned potential PET-OMat"}, "ground_state": {"method": "r²SCAN", "program": "dft", "energy_above_hull_meV_per_atom": 16, "magnetic_order": "ferromagnetic", "kind_of_order_is_decided_in_this_method": false}, "notes_on_the_results": {"notes": ["The plasma frequency is 2.82 eV in the ab plane and 2.30 along c, with a root mean square of 2.66.", "The resistivity times λ is 17.1 × 10⁻¹⁶ Ω m² in the ab plane and 25.1 along c, with a harmonic mean of 19.2.", "The mean plasma frequency is 2.08 eV for the majority spin and 1.65 eV for the minority spin, which add in squares. In these sums the two spins have 0.11 and 0.56 states per eV and atom, with root-mean-square velocities of 4.20 and 1.50 × 10⁵ m/s. With one relaxation time, the current's spin polarisation is 23%, in favour of the majority spin.", "The remaining notes are on the crystal's structure and ground state.", "The magnetic order is undecided, since the lowest states are too close to rank with confidence."]}, "run_times": {"this_property": ["r²SCAN single point with band energies, 7 runs (16 atoms, 1,296 k-points, spin-polarised): from 45 s to 2.9 min (both of those: bands at 160 k-points) on 16 vCPUs, summing to 10 min.", "BoltzTraP2, band interpolation and Boltzmann transport, 3 runs (16 atoms): from 6 s (32 bands, 112 irreducible k-points) to 7 s (33 bands, 56 irreducible k-points) on 4 vCPUs (Intel Xeon), summing to 19 s.", "Together these used 2.8 vCPU-hours."]}}